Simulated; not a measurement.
{"formula": "K2YF5", "space_group": "Pnma", "property": "orbital make-up of the electronic states", "method": {"name": "r²SCAN, with Löwdin's projections of the states", "program": "our DFT code", "known_error": "In our tests on 61 crystals, our DFT code and VASP agreed within 0.05 eV on a centre and 1 point on a share nine times in ten, but another choice of orbitals often changes a share by 10 to 60% of itself, and typically moves a centre by 0.1 eV, or by 0.3 for an early metal's d and 0.7 for a metal's p."}, "notes": ["Our DFT code projects the states on free atoms' orbitals, made orthogonal by Löwdin's method, and our own script averages over energy, so counts and shares are approximate.", "A shell's centre is the mean energy of the middle 80% of its filled states, over all its element's atoms, and its marks are the means around their 10% and 90% points. Its count includes its share of the bonds, so a formally empty shell has one too.", "What a shell has below the lowest energy that is counted, as in the 2s bands of N, O and F, is left out, so its count can be short.", "Energies are from the valence-band top, and states are counted down to −12 eV, or −17 for K 3p. A shell may have gaps between its marks, so its centre is a mean and needn't be a level. Weight in a distant band can pull a mark far out, and the centre too.", "The shares of the highest filled and the lowest empty state are means over any states that are degenerate with them. Those within 0.3 eV can differ, since a flatter band nearby can outweigh that state.", "The d shell of Y is wide enough to take in part of the neighbours' states, so its weight in the filled states can be too high.", "The remaining notes are on the crystal's structure and ground state.", "The gap of a halide in r²SCAN is typically 25 to 35% too narrow, by our tests."], "caution": "Some of these results are doubtful; see the notes after them.", "values": {"filled_shells": {"K 3p": {"electrons_per_atom": 6.0, "centre_eV": -9.23, "lower_mark_eV": -9.4, "upper_mark_eV": -9.1}, "Y 4d": {"electrons_per_atom": 1.0, "centre_eV": -1.8, "lower_mark_eV": -2.4, "upper_mark_eV": -0.9}, "F 2p": {"electrons_per_atom": 5.7, "centre_eV": -0.97, "lower_mark_eV": -2.1, "upper_mark_eV": -0.2}}, "shares_within_0.3_eV_of_the_valence_band_top_percent": {"F 2p": 98, "the rest": 2}, "shares_within_0.3_eV_of_the_conduction_band_bottom_percent": {"Y 4d": 2, "F 2p": 1, "the rest": 97}, "shares_of_the_highest_filled_state_percent": {"F 2p": 99, "the rest": 1}, "shares_of_the_lowest_empty_state_percent": {"Y 4d": 1, "the rest": 99}}, "structure": {"cell": {"a": 10.723, "b": 7.244, "c": 6.563}, "sites": [["K", "8d", 0.1709, 0.0035, 0.0359], ["Y", "4c", 0.003, 0.25, 0.5652], ["F", "4c", 0.0122, 0.25, 0.8978], ["F", "4c", 0.1683, 0.25, 0.3705], ["F", "4c", 0.3063, 0.25, 0.8383], ["F", "8d", 0.0761, 0.5351, 0.649]], "relaxed_in": "r²SCAN", "starting_structure": "a measured one from the Crystallography Open Database"}, "ground_state": {"method": "r²SCAN", "program": "our DFT code", "energy_above_hull_meV_per_atom": 0, "magnetic_order": "none"}, "notes_on_the_results": {"notes": ["The highest energy at which K 3p holds most of the states is −8.98 eV, and the next band begins 6.45 eV above that.", "The rest of the states lies in shells that aren't named, such as most elements' outer s, or in no orbital, as between the atoms. At the conduction-band bottom it is so large that the named shells are a poor description. Most metals' empty p shells aren't projected on, so their neighbours' counts and shares take in part of that weight."]}, "run_times": {"this_property": ["Our DFT code, r²SCAN single point with density of states (32 atoms, 48 k-points, 432-point k-mesh for the density of states): 54 s on 16 vCPUs (AMD EPYC)."]}}